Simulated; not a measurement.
{"fragment": "CH3C", "formula": "C2H3", "face": "Co(0001)", "about": "Part of a network of reactions for the thermal atomic layer deposition of Co on itself. The slab was cut from the crystal at rev-vdW-DF2's lattice (a = 2.478, c = 4.003 Å), and is 6.0 Å thick, with its lowest 50% of atoms held. It's a magnet in rev-vdW-DF2, with up to 1.7 μB on an atom, and the learned potentials that proposed its structures take no spin. In rev-vdW-DF2's tests of this slab with Cl, CO and an adatom, a finer k-mesh than the energies' moved an energy of adsorption by up to 0.02 eV (1.2%), a wider cell (where the site was the same) by 0.01 eV (0.7%), and more held layers by 0.02 eV (0.9%), where the percentages are of those energies' mean size. r²SCAN+rVV10 makes the clean slab a stronger magnet than rev-vdW-DF2 does (1.80 μB an atom against 1.67), and can stand apart on it: counted from CH₄ and H₂, it puts a C atom 0.67 eV higher, against at most 0.13 on the pure metals without spin.", "method": "Plane-wave PAW DFT. rev-vdW-DF2 made the structures and vibrations, from starts that learned potentials proposed, and r²SCAN+rVV10, optB88-vdW and RPBE are single points on those structures. optB88-vdW is close kin to rev-vdW-DF2, so their agreement shows little, and RPBE has no dispersion, so it binds large fragments too weakly. A star marks what is adsorbed. Each fragment is alone in its cell on a clean face, where a film that grows is crowded and rough. Energies are electronic, with no zero-point energy unless they say so. The slab is Co64, with its lowest 32 atoms held, in a cell of 0.85 nm² by 22.5 Å, with a dipole correction. Its k-mesh is 2×2 shifted for structures and 3×3 shifted for energies, which are extrapolated from a Gaussian smearing of 0.2 eV. Each energy had a search for lower electronic states. rev-vdW-DF2's also tested for a magnet, and the other methods have spin only where it found one. Free molecules and solids were relaxed in rev-vdW-DF2 too, in cells and meshes of their own, and each method has one cutoff for them and the slab. Atoms count as bonded within 1.22 times the sum of their covalent radii plus 0.1 Å, and hollows of different stacking aren't told apart. Wavenumbers are with the slab held still, so by the reduced mass the stretch of a bond to one of its atoms is too low, by up to about half where that atom is much the lighter.", "search": "The learned potential PET-MAD relaxed 40 starts, which were made by docking it at random sites. It then tried 16 changes to the lowest. Another learned potential relaxed 96 more starts. DFT relaxed 3 of the proposed structures.", "known_errors": ["Against 9 binding energies of H, O and small molecules on Ru, Rh and Ir, derived from measurements, the mean absolute error was 0.33 eV (29% of the mean size) in rev-vdW-DF2, 0.49 (43%) in r²SCAN+rVV10, 0.33 (29%) in optB88-vdW and 0.29 (25%) in RPBE. In rev-vdW-DF2, all of them were too strong. RPBE's error is mostly that of NH₃ and two alkanes, which it binds too weakly or not at all. In rev-vdW-DF2, 7 differences between them of over 0.2 eV (0.61 on average) were 25% off, and 100% had the right sign. So rev-vdW-DF2 missed our pass mark (0.2 eV and 25%, with differences under 50% off and 85% right in sign). Trends between faces are barely tested. No measured case had a halogen, a precursor or a large ligand, or was on Mo or a compound.", "A random 75 early fragments were searched again, about three times as hard and from another seed. In rev-vdW-DF2 that found a state over 0.1 eV lower (3% of a mean formation energy) in 6 of them, by at most 0.8 eV. The larger ones among them had had about 50 to 65 starts on PET-MAD, where later ones have 112."], "formation_energy_eV": {"reaction": "2 CH4(g) → CH3C* + 2.5 H2(g)", "rev-vdW-DF2": 1.32, "r²SCAN+rVV10": 1.84, "optB88-vdW": 1.34, "RPBE": 2.09, "range": "0.77 eV, 47% of their mean size (0.52 eV without RPBE)", "signs": "agree"}, "in_rev-vdW-DF2": {"bonded": "C to 3 Co", "bonds_to_the_slab_Å": {"C1–Co(s)": [1.87, 1.87, 1.88]}, "own_bonds_Å": {"C1–C2": 1.49, "C2–H3": 1.1, "C2–H4": 1.1, "C2–H5": 1.1}, "bader_charge_e": -0.4, "bader_charges_e": {"C1": -0.52, "C2": 0.02, "H3": 0.03, "H4": 0.03, "H5": 0.03}, "work_function_eV": {"clean": 5.21, "with_it": 4.75}, "d_band_centre_of_the_bonded_atoms_when_clean_eV": -1.39, "moment_of_the_cell_μB": {"clean": 106.89, "with_it": 104.88}, "largest_move_of_a_slab_atom_Å": 0.06, "wavenumbers_cm-1": "39 138 143 375 376 391 933 934 1085 1321 1392 1393 2913 2977 2978", "poses_and_their_eV_above_it_on_the_structures_mesh": [["C to 3 Co", 0.0], ["C to 3 Co", 0.11]], "structure_Å": "C1 0.00 0.00 1.23; C2 -0.01 0.00 2.72; H3 -0.90 0.51 3.11; H4 0.88 0.53 3.11; H5 0.00 -1.03 3.11; Co(s) -1.26 -0.73 0.05; Co(s) 1.26 -0.73 0.05; Co(s) 0.01 1.46 0.05"}, "run_times": ["a search for a fragment's poses with the learned potential PET-MAD (69 atoms): 198 s on 16 vCPUs (Intel Xeon).", "relaxations with a learned potential, and not DFT (69 atoms): 4 s on one shared H100.", "rev-vdW-DF2 relaxation of a slab, 4 runs (64 to 69 atoms): 82 to 802 s each on 16 vCPUs (AMD EPYC, Intel Xeon).", "rev-vdW-DF2 single point on a slab, with a search for lower electronic states, 3 runs (64 to 69 atoms): 138 to 303 s each on 16 vCPUs (AMD EPYC, Intel Xeon).", "r²SCAN+rVV10 single point on a slab, with a search for lower electronic states, 2 runs (64 to 69 atoms): 241 to 816 s each on 16 vCPUs (AMD EPYC, Intel Xeon).", "optB88-vdW single point on a slab, with a search for lower electronic states, 2 runs (64 to 69 atoms): 277 to 317 s each on 16 vCPUs (Intel Xeon).", "RPBE single point on a slab, with a search for lower electronic states, 2 runs (64 to 69 atoms): 124 to 191 s each on 16 vCPUs (AMD EPYC, Intel Xeon).", "rev-vdW-DF2 force constants of an adsorbate by finite differences in the DFT code (69 atoms): 1,941 s on 16 vCPUs (Intel Xeon)."]}